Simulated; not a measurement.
{"formula": "Sc3GaCN", "space_group": "P-3m1", "property": "Bader charges", "method": {"name": "r²SCAN, with Bader's analysis of the density", "program": "our DFT code", "known_error": "In our tests on over 100 crystals, our DFT code's and VASP's mean charges of an element differed by 0.01 e in the median, and by about 0.3 e at most, in perchlorates, where our DFT code's match a calculation with all the electrons."}, "notes": ["Sites are numbered by element in the order of the structure's list, and are given only where an element's atoms differ by 0.05 e or more.", "A Bader charge is not an oxidation state: in a salt it's usually smaller, and in an alloy it also counts how the atoms share the space.", "Our own script averages the atoms' charges, and gives any maximum of the density on a bond between two like atoms of a non-metal or metalloid to those atoms.", "Electrons between the atoms, as in an electride, count as an atom's unless the density has a maximum there."], "caution": "The crystal's structure or ground state is in some doubt; see the notes after the results.", "values": {"mean_charges_e": {"Sc": 1.69, "Ga": -1.1, "C": -2.03, "N": -1.94}, "charges_of_unlike_sites_e": {"Sc1": 1.82, "Sc2": 1.75, "Sc3": 1.66, "Sc4": 1.62}, "mean_basin_volumes_Å3": {"Sc": 10.2, "Ga": 28.4, "C": 16.6, "N": 14.7}}, "structure": {"cell": {"a": 3.244, "c": 19.821}, "sites": [["Sc", "1a", 0, 0, 0], ["Sc", "1b", 0, 0, 0.5], ["Sc", "2d", "1/3", "2/3", 0.1265], ["Sc", "2d", "1/3", "2/3", 0.3684], ["Ga", "2c", 0, 0, 0.2434], ["C", "2d", "1/3", "2/3", 0.5727], ["N", "2d", "1/3", "2/3", 0.9334]], "relaxed_in": "r²SCAN", "starting_structure": "a calculated one from the Open Quantum Materials Database"}, "ground_state": {"method": "r²SCAN", "program": "our DFT code", "energy_above_hull_meV_per_atom": 115, "magnetic_order": "ferromagnetic", "kind_of_order_is_decided_in_this_method": false}, "notes_on_the_results": {"notes": ["The remaining notes are on the crystal's structure and ground state.", "The magnetic order is undecided, since the lowest states are too close to rank with confidence. DFT often gives a metal weak moments that the real one lacks, so this one's may not be real."]}, "run_times": {"this_property": ["Our DFT code, r²SCAN single point with Bader charges (12 atoms, 450 k-points, spin-polarised): 22 s on 16 vCPUs (Intel Xeon)."]}}